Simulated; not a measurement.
{"material": "amorphous SiO₂/largely crystalline HfO₂ with an oxide layer of 50% Ge and 50% In", "family": "dipole layers between amorphous silica and largely crystalline hafnia", "design": {"dopant": "In", "codopant": "Ge", "share": 50}, "added_cations_1e14_per_cm2": {"Ge": 3.63, "In": 3.63}, "method": "Learned potentials made this structure. NEP89 quenched the two films, and PET-MAD relaxed them, and then, with every mass set to 25 u, melted the middle of the stack at 5000 K, held it at 3200 K for 4.5 ps, cooled it to 1400 K in 9 ps and then to 100 K, and relaxed it. r²SCAN at 500 eV (PAW, Γ point, dipole correction) then relaxed it for up to 12 steps, towards 0.12 eV/Å. Atoms tagged 0 stayed where the potentials put them, and those tagged 2 moved as one body. The undoped stacks' and crystalline oxides' values were calculated beforehand in the DFT code, with the same PAW files. A threshold shift is the vacuum step of a blank, which is the same stack with a layer of HfO₂, less this stack's.", "check_against_measurements": "This method missed its check: for six elements, differences between mean shifts were 0.32 V off, where 0.25 was allowed and predicting no change gives 0.44. That supports a large change's direction, and not its size. The other quantities are unchecked. No measured shift was compared for Ge. No measured shift was compared for In.", "limits": "There is no silicon channel, gate metal or fixed charge, and the layer was put at the interface by hand. The potentials have no explicit long-range electrostatics. PET-MAD's energies favour large dipoles more than r²SCAN's do, so it probably exaggerates differences between layers. The slab's free faces can set its gap. The melt's height is fixed by an assumed volume for each oxide, which the added thickness mostly repeats.", "note": "This is one small glass. Its step scatters from glass to glass by 0.6 to 1.2 V, depending on the layer, so only the mean of many is a prediction. A state's shares are as the DFT code divides it among the atoms, and another division would give other shares.", "zero_of_the_shifts": "The blank only adds HfO₂ to HfO₂, which should shift nothing, yet its vacuum step lies 0.26 ± 0.05 V from that of the stack with no layer, for an unknown cause. So the zero of these shifts is unsure by about that much, and those from the blank were mostly more negative than the measured ones. This layer's mean shift is negative from the blank and positive from the stack with no layer, so the calculation doesn't show which way it moves a threshold.", "threshold_shift_of_all_cells_V": {"mean": -0.031, "standard_error": 0.067, "cells": 126, "mean_from_the_stack_with_no_layer": 0.234}, "r2SCAN": {"vacuum_step_hafnia_less_silica_eV": -1.535, "slab_gap_eV": 3.239, "highest_filled_state_shares": {"Si": 0.01, "O": 0.95, "Hf": 0.03, "In": 0.02, "Ge": 0.0}, "lowest_empty_state_shares": {"Si": 0.04, "O": 0.56, "Hf": 0.03, "In": 0.29, "Ge": 0.07}, "threshold_shift_V": 0.117, "largest_force_left_eV_per_angstrom": 0.106, "dopants": {"Ge": {"effective_coordination_number": 4.3, "oxygen_bond_angstrom": 1.789, "share_of_its_oxygens_on_Si": 0.29, "share_of_its_oxygens_on_Hf": 0.65}, "In": {"effective_coordination_number": 4.82, "oxygen_bond_angstrom": 2.094, "share_of_its_oxygens_on_Si": 0.42, "share_of_its_oxygens_on_Hf": 0.63}}, "Si_O_Si_bridges": 39, "oxygens_on_one_Si": 18, "O_O_bonds": 0}, "structure_from_the_learned_potentials": {"cell_angstrom": [10.5, 10.5, 29.0], "elements": "Si O O Si Si Si Si O O Si Si O Si O O O O O O Si O O Si O O O O Si O Si O Si O O O O O O Si O O O Si O Si O Si Si O Si O Si Si O O Si O O O O O O O Si O Si O O O O O O O O O Hf Hf Hf O O O Hf O Hf O Hf O Hf Hf Hf O O O Hf O O Hf Hf O O Hf Hf O O O Hf O O Hf O O Hf O O O O O Hf Hf O O Hf O O Hf O O Hf Hf O O O O O O O O O O O Hf O O O O O O O In Ge O Ge O Ge O O In In Ge O O O In O O O", "tags": "0001100000110101011101100110010111110111010011111000110111100100101010101212122222122221221121121121212111221112112121221122122221112112112111221111111111111111111111", "positions_angstrom": [[0.76, 0.581, 5.891], [4.452, 4.374, 8.057], [8.65, 3.185, 6.78], [3.883, 3.353, 13.002], [9.209, 3.598, 10.359], [4.683, 7.5, 6.59], [5.706, 1.906, 5.983], [0.191, 9.733, 6.598], [2.17, 0.05, 5.238], [8.631, 1.666, 6.191], [6.426, 6.858, 10.549], [4.973, 6.425, 9.994], [9.533, 9.768, 7.74], [0.948, 6.531, 14.134], [4.379, 6.017, 5.978], [9.868, 7.574, 15.854], [1.183, 1.844, 6.816], [1.471, 1.372, 10.454], [10.122, 4.247, 11.511], [4.728, 10.312, 16.328], [5.341, 3.475, 5.719], [5.76, 10.222, 9.375], [6.792, 4.31, 12.053], [3.704, 10.429, 7.494], [3.813, 7.754, 7.946], [3.307, 1.978, 12.302], [2.264, 9.208, 12.765], [9.352, 4.511, 7.384], [2.787, 3.875, 6.08], [0.848, 6.821, 15.758], [4.206, 8.718, 5.6], [8.323, 7.165, 15.986], [10.222, 10.121, 9.216], [7.6, 4.0, 13.41], [8.233, 5.536, 15.896], [7.103, 0.218, 11.797], [7.197, 1.58, 5.441], [6.477, 8.362, 11.054], [3.19, 4.373, 9.133], [6.778, 5.923, 11.821], [8.646, 0.603, 7.433], [5.289, 3.804, 12.318], [1.56, 3.396, 7.028], [2.054, 3.38, 8.573], [3.624, 7.118, 9.432], [10.372, 9.915, 14.416], [3.594, 8.71, 12.055], [2.907, 2.042, 10.731], [3.133, 8.132, 10.572], [7.62, 7.162, 7.739], [9.89, 1.242, 5.198], [4.726, 0.668, 8.524], [5.999, 9.908, 10.969], [3.274, 3.662, 10.572], [8.622, 8.436, 7.736], [10.437, 0.799, 10.363], [7.386, 6.718, 9.27], [3.916, 1.406, 9.669], [4.205, 2.911, 14.559], [9.582, 4.357, 8.98], [0.354, 4.46, 6.749], [10.054, 0.313, 11.847], [4.675, 0.869, 5.264], [4.265, 4.461, 6.433], [9.478, 2.045, 10.012], [3.661, 10.243, 5.868], [2.598, 5.872, 9.282], [8.454, 5.859, 7.155], [1.772, 7.909, 16.451], [5.608, 1.663, 7.6], [7.618, 3.686, 10.806], [6.298, 7.531, 6.852], [10.262, 5.206, 20.175], [6.563, 1.572, 23.8], [7.308, 10.145, 17.961], [5.125, 1.571, 22.274], [9.024, 3.38, 19.598], [10.38, 5.066, 22.27], [6.237, 10.32, 21.987], [9.008, 5.065, 23.738], [3.711, 6.826, 21.795], [10.375, 1.57, 22.271], [8.084, 1.888, 18.752], [5.123, 8.572, 22.28], [3.709, 10.324, 21.792], [7.71, 10.319, 23.372], [8.97, 3.311, 21.787], [3.797, 6.631, 19.684], [7.713, 6.819, 23.372], [7.714, 3.316, 23.37], [10.022, 3.919, 14.584], [2.574, 1.819, 19.448], [3.752, 8.576, 23.752], [6.351, 5.106, 17.371], [1.945, 7.132, 19.098], [8.963, 6.821, 21.788], [3.685, 0.028, 19.725], [7.67, 1.192, 16.653], [1.311, 8.571, 23.799], [10.193, 6.747, 18.232], [2.46, 6.821, 23.377], [0.836, 8.644, 18.143], [6.246, 3.319, 21.979], [5.746, 1.032, 16.27], [10.189, 1.527, 20.115], [4.018, 3.31, 19.51], [0.997, 3.318, 21.979], [6.569, 5.067, 23.8], [8.593, 10.218, 13.051], [7.662, 7.284, 17.479], [1.437, 1.847, 14.649], [2.462, 3.318, 23.373], [5.151, 6.629, 18.188], [1.816, 9.966, 19.289], [0.99, 6.82, 21.986], [4.595, 8.575, 20.077], [0.988, 10.322, 21.986], [8.745, 6.887, 19.636], [2.458, 10.322, 23.376], [9.004, 8.571, 23.742], [7.499, 8.466, 19.889], [8.594, 10.254, 19.602], [3.753, 1.571, 23.748], [3.718, 3.317, 21.791], [5.518, 7.382, 14.625], [6.238, 6.822, 21.989], [1.317, 5.068, 23.799], [10.374, 8.571, 22.272], [5.129, 5.068, 22.275], [5.198, 8.805, 15.943], [4.895, 5.029, 20.259], [9.918, 10.16, 18.182], [8.96, 10.321, 21.785], [10.037, 8.541, 20.098], [4.988, 1.563, 20.157], [6.564, 8.57, 23.802], [10.037, 1.661, 16.544], [2.554, 4.792, 19.192], [1.311, 1.574, 23.801], [5.174, 3.693, 17.958], [0.921, 1.267, 18.451], [2.447, 2.539, 16.936], [3.757, 5.07, 23.744], [9.003, 1.566, 23.745], [2.753, 4.494, 13.153], [7.834, 4.986, 19.031], [4.572, 9.97, 11.745], [3.526, 0.229, 15.339], [0.511, 8.403, 13.077], [0.961, 5.487, 18.733], [7.515, 3.248, 16.262], [0.508, 0.536, 15.503], [1.424, 10.438, 16.877], [3.083, 1.908, 15.397], [4.374, 10.054, 17.902], [9.077, 8.351, 12.662], [0.788, 4.683, 13.022], [6.05, 8.538, 18.292], [8.304, 4.061, 14.945], [8.111, 0.6, 14.827], [7.443, 7.811, 14.802], [5.557, 5.73, 15.607], [0.678, 3.471, 16.239], [0.165, 3.601, 18.33], [1.13, 5.442, 16.634], [4.399, 7.652, 13.012]]}, "structure_after_r2SCAN": {"cell_angstrom": [10.5, 10.5, 29.0], "elements": "Si O O Si Si Si Si O O Si Si O Si O O O O O O Si O O Si O O O O Si O Si O Si O O O O O O Si O O O Si O Si O Si Si O Si O Si Si O O Si O O O O O O O Si O Si O O O O O O O O O Hf Hf Hf O O O Hf O Hf O Hf O Hf Hf Hf O O O Hf O O Hf Hf O O Hf Hf O O O Hf O O Hf O O Hf O O O O O Hf Hf O O Hf O O Hf O O Hf Hf O O O O O O O O O O O Hf O O O O O O O In Ge O Ge O Ge O O In In Ge O O O In O O O", "tags": "0001100000110101011101100110010111110111010011111000110111100100101010101212122222122221221121121121212111221112112121221122122221112112112111221111111111111111111111", "positions_angstrom": [[0.76, 0.581, 5.891], [4.452, 4.374, 8.057], [8.65, 3.185, 6.78], [3.966, 3.18, 13.018], [9.203, 3.549, 10.317], [4.683, 7.5, 6.59], [5.706, 1.906, 5.983], [0.191, 9.733, 6.598], [2.17, 0.05, 5.238], [8.631, 1.666, 6.191], [6.407, 6.829, 10.542], [4.95, 6.41, 9.988], [9.533, 9.768, 7.74], [1.05, 6.323, 13.958], [4.379, 6.017, 5.978], [9.952, 7.257, 15.655], [1.183, 1.844, 6.816], [1.465, 1.382, 10.4], [10.122, 4.144, 11.484], [4.79, 9.986, 16.152], [5.341, 3.475, 5.719], [5.719, 10.184, 9.373], [6.805, 4.243, 12.005], [3.704, 10.429, 7.494], [3.813, 7.754, 7.946], [3.323, 1.889, 12.24], [2.256, 9.12, 12.77], [9.352, 4.511, 7.384], [2.787, 3.875, 6.08], [0.952, 6.558, 15.589], [4.206, 8.718, 5.6], [8.409, 6.894, 15.853], [10.232, 10.093, 9.206], [7.653, 3.94, 13.327], [8.291, 5.262, 15.856], [7.119, 0.187, 11.737], [7.197, 1.58, 5.441], [6.474, 8.326, 11.067], [3.184, 4.379, 9.132], [6.725, 5.87, 11.822], [8.646, 0.603, 7.433], [5.324, 3.686, 12.284], [1.56, 3.396, 7.028], [2.054, 3.38, 8.573], [3.607, 7.115, 9.421], [10.37, 9.66, 14.333], [3.589, 8.657, 12.042], [2.895, 2.047, 10.691], [3.113, 8.145, 10.538], [7.62, 7.162, 7.739], [9.89, 1.242, 5.198], [4.726, 0.668, 8.524], [5.986, 9.871, 10.963], [3.229, 3.683, 10.589], [8.622, 8.436, 7.736], [10.442, 0.789, 10.323], [7.371, 6.705, 9.266], [3.931, 1.452, 9.641], [4.349, 2.607, 14.505], [9.582, 4.357, 8.98], [0.354, 4.46, 6.749], [10.079, 0.336, 11.82], [4.675, 0.869, 5.264], [4.265, 4.461, 6.433], [9.459, 2.005, 9.939], [3.661, 10.243, 5.868], [2.578, 5.873, 9.265], [8.454, 5.859, 7.155], [1.848, 7.665, 16.281], [5.608, 1.663, 7.6], [7.61, 3.668, 10.731], [6.298, 7.531, 6.852], [10.341, 4.948, 20.008], [6.628, 1.294, 23.625], [7.351, 9.911, 17.854], [5.19, 1.293, 22.1], [9.097, 3.133, 19.429], [10.446, 4.788, 22.095], [6.302, 10.042, 21.813], [9.073, 4.787, 23.564], [3.776, 6.548, 21.62], [10.44, 1.292, 22.096], [8.162, 1.651, 18.587], [5.188, 8.294, 22.105], [3.774, 10.046, 21.617], [7.775, 10.041, 23.197], [9.034, 3.033, 21.612], [3.87, 6.348, 19.516], [7.778, 6.54, 23.198], [7.779, 3.038, 23.195], [10.086, 3.682, 14.473], [2.642, 1.535, 19.323], [3.817, 8.298, 23.577], [6.398, 4.821, 17.213], [2.027, 6.86, 18.922], [9.028, 6.543, 21.613], [3.759, -0.253, 19.556], [7.714, 0.952, 16.532], [1.376, 8.293, 23.624], [10.276, 6.472, 18.05], [2.525, 6.543, 23.202], [0.922, 8.384, 17.973], [6.311, 3.041, 21.804], [5.811, 0.706, 16.108], [10.25, 1.249, 19.942], [4.078, 3.026, 19.331], [1.062, 3.04, 21.804], [6.634, 4.789, 23.625], [8.632, 10.088, 12.919], [7.79, 7.099, 17.348], [1.533, 1.593, 14.54], [2.527, 3.04, 23.199], [5.248, 6.359, 18.04], [1.884, 9.702, 19.132], [1.054, 6.542, 21.811], [4.678, 8.297, 19.918], [1.052, 10.044, 21.811], [8.82, 6.63, 19.453], [2.523, 10.044, 23.201], [9.069, 8.293, 23.568], [7.579, 8.2, 19.748], [8.681, 9.982, 19.441], [3.818, 1.293, 23.574], [3.784, 3.039, 21.616], [5.622, 7.093, 14.413], [6.303, 6.544, 21.814], [1.382, 4.79, 23.625], [10.439, 8.293, 22.097], [5.194, 4.79, 22.101], [5.302, 8.498, 15.755], [4.961, 4.74, 20.082], [9.968, 9.865, 17.986], [9.025, 10.043, 21.611], [10.119, 8.269, 19.922], [5.062, 1.283, 19.974], [6.629, 8.292, 23.628], [10.123, 1.422, 16.425], [2.626, 4.526, 19.037], [1.376, 1.296, 23.626], [5.231, 3.4, 17.776], [1.006, 0.992, 18.301], [2.553, 2.252, 16.832], [3.822, 4.792, 23.57], [9.068, 1.287, 23.57], [2.835, 4.295, 13.302], [7.901, 4.726, 18.862], [4.577, 9.92, 11.769], [3.591, -0.075, 15.171], [0.536, 8.195, 12.974], [1.032, 5.215, 18.552], [7.532, 2.986, 16.114], [0.566, 0.29, 15.372], [1.508, 10.181, 16.724], [3.183, 1.609, 15.295], [4.42, 9.736, 17.724], [9.127, 8.245, 12.427], [0.894, 4.456, 12.93], [6.126, 8.274, 18.142], [8.379, 3.825, 14.848], [8.182, 0.434, 14.698], [7.544, 7.507, 14.642], [5.614, 5.48, 15.451], [0.798, 3.206, 16.09], [0.242, 3.37, 18.164], [1.254, 5.181, 16.456], [4.39, 7.531, 12.908]]}, "run_times": ["melt and quench of 2 cells with the learned potential PET-MAD, 64 runs (166 atoms): 2,093 to 8,731 s each on 4 vCPUs (AMD EPYC, Intel Xeon).", "r²SCAN relaxation, 128 runs (166 atoms): 123 to 1,197 s each on 16 vCPUs (AMD EPYC, Intel Xeon).", "HSE06 single point, 4 runs (166 atoms): 577 to 977 s each on 16 vCPUs (AMD EPYC, Intel Xeon)."]}